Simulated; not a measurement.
{"formula": "Pb2ScUS6", "space_group": "P2_1/c", "property": "band gap", "method": {"name": "HSE06, without phonons or spin–orbit coupling", "program": "dft", "known_error": "We have no test on such magnets, and in our tests on four magnetic dioxides of actinides HSE06 missed the measured gap by 0.3 eV on average."}, "notes": ["Whether the gap is direct is judged in the zone of the magnetic cell, which is twice as large as the crystal's primitive cell and folds its bands.", "Spin–orbit coupling, which is left out, splits a partly filled f shell, and may change this gap markedly.", "The remaining notes are on the crystal's structure and ground state.", "A partly filled 5f shell has several states in r²SCAN, and a calculation can end in one that is up to 0.1 eV per atom above the lowest, with another gap and another ranking of the magnetic orders.", "The ground state's moments on uranium are the spins alone, without the orbital moments that spin–orbit coupling brings. The real moments on uranium, and their order, may be quite different, or they may vanish.", "r²SCAN puts the filled 5f levels of uranium too high and the empty ones too low, so the real gap may be much wider than r²SCAN's.", "r²SCAN can choose the wrong magnetic order, or give one to a crystal that really has none."], "caution": "The crystal's structure or ground state is in some doubt; see the notes after the results.", "values": {"band_gap_eV": 1.9, "gap_type": "indirect", "least_direct_gap_eV": 1.95, "band_gap_with_spin_orbit_eV": null}, "structure": {"cell": {"a": 6.812, "b": 7.21, "c": 11.965, "beta": 124.16}, "sites": [["Pb", "4e", 0.2248, 0.0717, 0.7463], ["Sc", "2a", 0, 0, 0], ["U", "2d", 0.5, 0, 0.5], ["S", "4e", 0.1339, 0.1956, 0.4468], ["S", "4e", 0.2527, 0.6936, 0.4433], ["S", "4e", 0.3596, 0.0269, 0.2474]], "relaxed_in": "r²SCAN", "starting_structure": "a calculated one from the Alexandria database"}, "ground_state": {"method": "r²SCAN", "program": "dft", "energy_above_hull_meV_per_atom": 18, "band_gap_eV": 1.25, "band_gap_with_spin_orbit_eV": 1.03, "magnetic_order": "antiferromagnetic"}, "notes_on_the_results": {"notes": ["HSE06 with spin–orbit coupling isn't set up here for magnets. The change that the coupling makes in r²SCAN would leave a gap of 1.68 eV, but what it does to this partly filled shell there needn't hold in HSE06.", "The remaining notes are on the crystal's structure and ground state.", "The ground state's band edges weren't searched for again with spin–orbit coupling, so its gap with that may be too wide."]}, "run_times": {"this_property": ["HSE06 single point with band energies, 2 runs (40 atoms, 9 k-points, bands at 8 k-points, spin-polarised): 10 to 14 min each on 32 vCPUs (AMD EPYC).", "PBEsol+U single point, 2 runs (40 atoms, 4 k-points, spin-polarised): 26 to 63 s each on 4 vCPUs (AMD EPYC).", "PBEsol+U search for the lowest filling of the orbitals (40 atoms, 4 k-points, spin-polarised, light settings): 1.9 min on 4 vCPUs (AMD EPYC).", "Together these used 13 vCPU-hours."]}}